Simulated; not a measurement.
{"formula": "RbNiThS3", "space_group": "Cmcm", "property": "Bader charges", "method": {"name": "r²SCAN+rVV10, with Bader's analysis of the density", "program": "our DFT code", "known_error": "In our tests on over 100 crystals, our DFT code's and VASP's mean charges of an element differed by 0.01 e in the median, and by about 0.3 e at most, in perchlorates, where our DFT code's match a calculation with all the electrons."}, "notes": ["A Bader charge is not an oxidation state: in a salt it's usually smaller, and in an alloy it also counts how the atoms share the space.", "Our own script averages the atoms' charges, and gives any maximum of the density on a bond between two like atoms of a non-metal or metalloid to those atoms.", "The values leave out spin–orbit coupling.", "The remaining notes are on the crystal's structure and ground state.", "r²SCAN's large moments can open a gap in a chalcogenide or pnictide of Fe, Co or Ni that is really a metal, as FeSe is, though a real gap may also be over twice as wide.", "r²SCAN+rVV10 can choose the wrong magnetic order, or give one to a crystal that really has none."], "structure": {"cell": {"a": 4.088, "b": 13.955, "c": 10.697}, "sites": [["Rb", "4c", 0, 0.2606, 0.25], ["Ni", "4c", 0, 0.5356, 0.25], ["Th", "4a", 0, 0, 0], ["S", "4c", 0, 0.9509, 0.25], ["S", "8f", 0, 0.3751, 0.5684]], "relaxed_in": "r²SCAN+rVV10", "starting_structure": "a calculated one from the Open Quantum Materials Database"}, "values": {"mean_charges_e": {"Rb": 0.82, "Ni": 0.47, "Th": 2.29, "S": -1.2}, "mean_basin_volumes_Å3": {"Rb": 27.0, "Ni": 13.7, "Th": 20.6, "S": 30.4}}, "ground_state": {"method": "r²SCAN+rVV10", "program": "our DFT code", "energy_above_hull_meV_per_atom": 30, "magnetic_order": "antiferromagnetic"}, "run_times": {"this_property": ["Our DFT code, r²SCAN+rVV10 single point with Bader charges (24 atoms, 72 k-points, spin-polarised): 80 s on 16 vCPUs (Intel Xeon)."]}}